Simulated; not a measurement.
{"material": "amorphous Fe₆₂B₃₃W₅", "nominal_atomic_percent": {"B": 33.0, "Fe": 62.0, "W": 5.0}, "how_its_cells_were_made": "The learned potential PET-OMat-S 1.0 cooled 4 melts of about 100 atoms (starting temperature 2500 to 2700 K) at 68 to 74 K/ps, with its pressure corrected to DFT's, to 45% of their starting temperature, and then to 300 K in a few ps. VASP, in r²SCAN at one k-point, with collinear spin from a ferromagnetic start, then relaxed each glass's atoms and volume at 0 K. So fast a quench leaves more disorder than a real glass has, and the composition may really crystallise or unmix.", "cell": "Number 3 of 4. One cell's values scatter about the glass's.", "atoms_in_the_cell": {"B": 32, "Fe": 61, "W": 5}, "structure": {"method": "A learned potential's quench, relaxed in r²SCAN by VASP.", "cubic_cell_side_angstrom": 9.876, "positions_angstrom": {"B": [[4.99, 6.31, 0.04], [3.87, 2.26, 6.72], [7.5, 6.89, 2.55], [4.43, 9.22, 0.33], [0.72, 8.33, 6.72], [8.83, 0.21, 4.69], [1.94, 7.27, 0.52], [3.6, 5.52, 5.26], [8.96, 4.18, 0.47], [5.22, 9.86, 8.74], [6.66, 3.91, 7.59], [7.5, 6.88, 6.28], [8.2, 4.24, 3.96], [2.18, 9.08, 7.54], [5.64, 3.19, 0.47], [2.82, 8.11, 3.43], [9.25, 4.61, 5.47], [5.77, 6.72, 1.81], [9.74, 7.11, 2.71], [1.18, 5.12, 8.15], [7.91, 1.43, 0.83], [0.47, 8.19, 0.02], [9.37, 1.63, 9.61], [8.07, 6.47, 9.28], [7.55, 9.57, 1.16], [8.13, 0.51, 6.44], [3.75, 0.88, 9.76], [3.19, 4.29, 2.0], [5.5, 0.77, 3.15], [2.48, 1.62, 5.95], [1.2, 2.13, 4.89], [2.25, 4.5, 3.39]], "Fe": [[0.73, 8.16, 4.41], [6.56, 6.08, 7.94], [2.34, 1.33, 8.12], [2.72, 3.61, 5.32], [4.62, 8.99, 4.39], [0.68, 3.31, 9.2], [5.14, 6.6, 6.01], [3.83, 7.57, 1.38], [8.58, 7.66, 1.01], [4.95, 4.03, 6.37], [1.24, 4.15, 1.43], [1.48, 7.28, 8.31], [0.76, 3.7, 6.6], [2.89, 5.73, 7.1], [7.45, 3.0, 9.31], [4.34, 1.68, 4.69], [5.05, 2.1, 8.47], [2.86, 3.63, 7.97], [2.76, 7.79, 5.79], [0.44, 3.79, 3.82], [5.79, 1.01, 0.81], [9.17, 2.06, 7.58], [4.33, 4.31, 3.81], [4.92, 4.87, 1.45], [2.79, 5.45, 9.82], [3.58, 0.26, 2.15], [7.24, 3.33, 1.94], [1.33, 8.67, 2.07], [6.53, 1.99, 6.62], [2.41, 2.41, 2.96], [7.63, 1.08, 2.83], [0.73, 0.44, 6.06], [8.71, 7.86, 8.13], [7.07, 5.38, 0.6], [8.97, 5.25, 2.23], [3.47, 2.9, 0.4], [8.69, 4.73, 8.13], [1.59, 1.4, 0.75], [6.52, 5.31, 3.32], [4.36, 6.71, 3.62], [0.37, 0.91, 3.3], [4.9, 2.61, 2.37], [8.5, 8.74, 3.15], [1.51, 5.75, 4.84], [5.0, 4.52, 8.85], [6.72, 0.24, 4.83], [6.42, 2.9, 4.3], [7.17, 4.91, 5.77], [6.01, 8.78, 2.36], [9.49, 2.53, 1.68], [6.69, 7.55, 4.44], [8.72, 8.46, 5.83], [0.07, 6.3, 6.62], [1.78, 6.34, 2.46], [2.39, 9.18, 9.7], [0.28, 9.78, 8.44], [2.4, 0.14, 4.29], [9.53, 0.03, 0.98], [3.96, 0.11, 6.67], [0.18, 5.97, 9.84], [8.78, 6.33, 4.4]], "W": [[4.05, 7.66, 8.35], [6.28, 8.73, 6.96], [8.73, 2.34, 5.11], [6.37, 8.05, 9.73], [7.57, 0.4, 8.74]]}}, "density": {"method": "The volume that VASP's r²SCAN gave after the learned potential's quench.", "known_error": "Against 31 measured amorphous metals it was 3% high on average, and its root-mean-square error in a change was 9%.", "g_per_cm3": 8.05}}